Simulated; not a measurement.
{"formula": "TmNi4Cd", "space_group": "F-43m", "property": "surface energy and work function", "of": {"face": "(1 1 1)", "terminations": ["half a plane of Cd, with Ni at 0.49 Å beneath it as cut", "half a plane of Cd, with 3 Ni at 1.49 Å beneath it as cut"]}, "method": {"name": "r²SCAN on a slab", "program": "our DFT code", "known_error": "In our r²SCAN tests, work functions were 0.2 eV too low on average and up to 0.7 (37 faces of 16 crystals), and five elements' mean surface energies within 21% of measurement; compounds' are untested."}, "notes": ["The slab has no spin, so any moment that Ni would take up at the face is left out.", "The surface stress is rough: in our test on one face of a metal, it went from 0.8 to 1.9 N/m with the mesh and the thickness.", "The cut leaves half of one plane on each side, and a face that ends in a whole plane can have very different values.", "The cut breaks 29.0 Ni–Cd (2.86 Å), 14.5 Ni–Ni (2.43 Å), 14.5 Tm–Ni (2.87 Å) and 9.7 Tm–Cd (2.99 Å) bonds per nm², for the two new faces together.", "The slab's two sides differ, so its energy and stress are their means, and any pair of numbers is in the order of the terminations.", "The slab is bare and stoichiometric. A learned potential (PET-OMat) chose its cut and starting positions, from which r²SCAN relaxed it, with its middle held. A reconstruction may have been missed, and no other thickness was tried.", "The remaining notes are on the crystal's structure and ground state.", "Tm is calculated as trivalent, with its 4f electrons held in the core, so their moment and levels are left out. Its PAW file is pslibrary's, regenerated with an added f projector that was set by agreement with VASP."], "caution": "The crystal's structure or ground state is in some doubt; see the notes after the results.", "values": {"mean_surface_energy_J_per_m2": 1.95, "work_function_eV": [4.04, 4.24], "mean_tensile_surface_stress_averaged_over_directions_N_per_m": 1.7, "outer_atoms_move_out_from_slab_middle_A": [{"Cd": -0.01}, {"Cd": -0.11}]}, "structure": {"cell": {"a": 6.914}, "sites": [["Tm", "4a", 0, 0, 0], ["Ni", "16e", 0.6241, 0.6241, 0.6241], ["Cd", "4c", 0.25, 0.25, 0.25]], "relaxed_in": "r²SCAN", "starting_structure": "a calculated one from the Materials Project", "slab": {"atoms": 36, "thickness_A": 12.0, "surface_cell": {"a": 4.89, "b": 8.47, "gamma": 90.0}}}, "ground_state": {"method": "r²SCAN", "program": "our DFT code", "energy_above_hull_meV_per_atom": 0, "magnetic_order_without_4f_moments": "none", "kind_of_order_is_decided_in_this_method": false}, "notes_on_the_results": {"notes": ["Another cut of this face gives 1.93 J/m², as the mean of its two sides.", "The remaining notes are on the crystal's structure and ground state.", "A rougher run with a net moment of 1 μB held in the primitive cell lay 6.0 meV per atom lower, so a state with moments probably lies lower."]}, "run_times": {"this_property": ["The learned potential PET-OMat, first guess at the structure, which DFT may not use (6 atoms): 11 s on 4 vCPUs (AMD EPYC).", "The learned potential PET-OMat, screening and relaxations of candidate slabs, 3 runs (at most 96 atoms): from 35 s (1 face) to 2.9 min (7 faces) on 16 vCPUs (AMD EPYC), summing to 4.2 min.", "Our DFT code, r²SCAN relaxation in a fixed cell, 7 runs (cell with vacuum, 4 steps): from 17 s (18 atoms, 64 k-points) to 1.9 min (36 atoms, 40 k-points) on 16 vCPUs (AMD EPYC), summing to 7.0 min.", "Our DFT code, r²SCAN single point, 9 runs: from 23 s (18 atoms, 144 k-points, cell with vacuum) to 2.1 min (36 atoms, 84 k-points, cell with vacuum) on 16 vCPUs (AMD EPYC), summing to 11 min.", "Our DFT code, r²SCAN single point, 3 runs (6 atoms): from 96 s (2,448 k-points) to 2.0 min (2,592 k-points) on 4 vCPUs (AMD EPYC), summing to 5.4 min.", "Together these used 6.3 vCPU-hours.", "These runs were for 7 cuts of its faces together."]}}